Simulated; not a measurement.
{"formula": "Pd2ZnIn", "space_group": "P4/mmm", "property": "electric field gradients and quadrupole couplings", "method": {"name": "r²SCAN", "program": "our DFT code", "known_error": "In our tests on 74 crystals, 83 quadrupole couplings of various elements lay typically 10% from the measured ones, and within 25% four times in five, though small ones can be far off."}, "notes": ["The gradients are for atoms at rest. Vzz is the tensor's principal value of largest size. A coupling is the size of eQVzz/h, for the isotope's tabulated quadrupole moment Q (Stone, IAEA, INDC(NDS)-0833, 2021).", "Spin–orbit coupling is left out, which can move the gradients at and beside In. In our tests it moved some heavy elements' by next to nothing, and Bi's in Bi₂Se₃ by over half.", "The gradient at Pd is what is left of large parts that cancel. In our repeats of gradients over 0.3 × 10²¹ V/m² that passed our other checks, our DFT code's and VASP's sizes differed by over a quarter at 3 of 36 sites of Pd and 12 of 55 of Pt."], "caution": "Some of these results are doubtful; see the notes after them.", "values": {"sites": {"Pd": {"Vzz_1e21_V_per_m2": 2.75, "asymmetry": 0.81, "isotope": "105Pd", "quadrupole_coupling_size_MHz": 44.0, "highest_NQR_line_MHz": 12.0}, "Zn": {"Vzz_1e21_V_per_m2": -1.01, "asymmetry": 0.0, "isotope": "67Zn", "quadrupole_coupling_size_MHz": 2.97, "highest_NQR_line_MHz": 0.891}, "In": {"Vzz_1e21_V_per_m2": -0.7, "asymmetry": 0.0, "Vzz_axis": "along c", "isotope": "115In", "quadrupole_coupling_size_MHz": 13.1, "highest_NQR_line_MHz": 2.19}}}, "structure": {"cell": {"a": 4.331, "c": 3.364}, "sites": [["Pd", "2e", 0, 0.5, 0.5], ["Zn", "1a", 0, 0, 0], ["In", "1c", 0.5, 0.5, 0]], "relaxed_in": "r²SCAN", "starting_structure": "a calculated one from the Open Quantum Materials Database"}, "ground_state": {"method": "r²SCAN", "program": "our DFT code", "energy_above_hull_meV_per_atom": 42, "magnetic_order": "none"}, "notes_on_the_results": {"notes": ["At In, a coarser mesh of k-points changes the gradient by 14%.", "By Löwdin's projections, In's p orbital along the axis of Vzz holds 0.75 electrons, and the two across it 0.87 each on average. These counts move charge from anions to cations, so they compare only between sites with like neighbours, and to about 0.03 electron. In our tests an imbalance of under 0.2 electron followed the gradient poorly.", "At Pd and Zn, a coarser mesh of k-points may change the gradient by up to a quarter, or by 0.04 × 10²¹ V/m² where it is small.", "Where the asymmetry is near 1, Vzz's sign and axis say little.", "The remaining notes are on the crystal's structure and ground state.", "Another structure of this formula, one from the Materials Project in space group Fm-3m, lies 16 meV per atom below the crystal."]}, "run_times": {"this_property": ["Our DFT code, r²SCAN single point with electric field gradients (4 atoms, 15,552 k-points): 18 s on 16 vCPUs (Intel Xeon).", "Our DFT code, r²SCAN single point with electric field gradients (4 atoms, 6,144 k-points): 35 s on 4 vCPUs (Intel Xeon).", "Our DFT code, r²SCAN single point (4 atoms, 3,146 k-points): 39 s on 4 vCPUs (Intel Xeon).", "Together these used 9.7 vCPU-minutes."]}}